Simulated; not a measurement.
{"formula": "Fe3AuO", "space_group": "Cmcm", "property": "magnetocrystalline anisotropy and orbital moments", "method": {"name": "r²SCAN with spin–orbit coupling, in the projected form, by second variation, summed by tetrahedra, without the spins' canting", "program": "dft", "known_error": "On 20 ferromagnetic metals in our tests, given their measured structures and orders, it had the measured easy direction for 16 and the anisotropy constant within a factor of two for 10, but another order can reverse its sign. r²SCAN has no unique form for spins that can tilt. On 60 random magnets with small cells, in the DFT code but with smearing, older PAW data and coarser k-meshes, the spin–orbit part in its multicollinear form, which we trust less, differed from the projected form's by a median of 21%, and had the other sign for 6."}, "notes": ["The anisotropy field is 2K/M, the magnetic hardness is √(K/μ₀M²), and the bound on the energy product is for a coercivity as large as that field.", "With so heavy an element, second variation can be a third off a self-consistent result.", "The anisotropy is for 0 K, and includes the dipolar energy. We haven't tested the orbital moments against measurements.", "An element's sites are numbered as they come in the structure.", "The remaining notes are on the crystal's structure and ground state.", "r²SCAN can give a metal moments that are too large, or that the real one lacks, and can choose the wrong order.", "r²SCAN puts the magnetic metals Cr, Fe and Co too low in energy beside many of their compounds, so this crystal's energy above the hull may be too high."], "caution": "The crystal's structure or ground state is in some doubt; see the notes after the results.", "structure": {"cell": {"a": 2.77, "b": 10.223, "c": 8.804}, "sites": [["Fe", "4c", 0, 0.0011, 0.25], ["Fe", "8f", 0, 0.3549, 0.528], ["Au", "4c", 0, 0.2677, 0.25], ["O", "4a", 0, 0, 0]], "relaxed_in": "r²SCAN", "starting_structure": "a calculated one from the Alexandria database"}, "values": {"anisotropy_constant_MJ_per_m3": 0.57, "anisotropy_energy_meV_per_magnetic_atom": 0.074, "easy_axis": "c", "hard_axis": "a", "direction_is_clear_of_the_k_point_error": true, "anisotropy_field_T": 0.79, "magnetic_hardness_parameter": 0.47, "bound_on_the_energy_product_kJ_per_m3": 635, "spin_magnetisation_T": 1.8, "orbital_moments_μB": {"spins along c": {"Fe1": 0.053, "Fe2": 0.045, "Au": 0.034}, "spins along b": {"Fe1": 0.065, "Fe2": 0.035, "Au": 0.033}}}, "ground_state": {"method": "r²SCAN", "program": "dft", "energy_above_hull_meV_per_atom": 230, "magnetic_order": "ferromagnetic"}, "notes_on_the_results": {"notes": ["Spin–orbit coupling is added to the collinear state by second variation. In r²SCAN the spin moments within atomic spheres are Fe1 3.14, Fe2 3.10, Au 0.07, O 0.23 μB.", "The easiest direction is c. Spins along b cost 0.074 meV per magnetic atom more, and along a, the hardest, 1.521. The barrier between the first two is K = 0.57 MJ/m³, to within about 0.05 from the k-points and how they are summed.", "In meV per magnetic atom, the energy along b less that along c is made of +0.079 from spin–orbit coupling in second variation with smearing, +0.013 from removing the smearing and −0.018 from the dipolar fields between the atoms (without a sample's shape). Half the change in each element's spin–orbit energy is Fe +0.049, Au +0.020, O +0.002. That splits what two elements cause together equally between them, and would add up to the first part if second order were exact.", "Orbital moments are means over a site's atoms, projected on orthogonalised (Löwdin) atomic orbitals, in second variation, and positive where parallel to the atom's spin.", "The dipolar part is summed over the spin density of the run without spin–orbit coupling. It leaves out each atom's field on itself, taking an atom to be all the points that lie nearest to it. With touching spheres as the atoms, it would be −0.014 meV per magnetic atom, in place of −0.018.", "In its projected form, r²SCAN sees the spin density only along the direction that is being tested, so a tilt of the spins away from that direction has no exchange field. Symmetry lets the spins cant when they lie along some of these directions. The projected form leaves out the energy of that canting, which can exceed the whole anisotropy, and reverse its sign.", "The finest k-mesh has 8,748 points. The directions' energies are summed on it by tetrahedra, which have no smearing but converge more slowly with the k-mesh. The density, the spin and orbital moments and the elements' shares have a Gaussian smearing of 0.1 eV. The PAW data and the cutoff, of 594 eV, are the defaults of the DFT code.", "The remaining notes are on the crystal's structure and ground state.", "The crystal's relaxation began in space group C222_1 with 10 atoms in the primitive cell, and ended within 0.03 Å of the higher symmetry of space group Cmcm.", "The search of magnetic orders also led to another form, with space group Amm2 and 12.62 Å³ per atom, which is 10 meV per atom lower, and which the energy above the hull doesn't count."]}, "run_times": {"this_property": ["r²SCAN single point (10 atoms, 324 k-points, spin-polarised): 1.7 min on 4 vCPUs (Intel Xeon).", "NumPy and SciPy, dipolar sum over the spin density: 13 s on 4 vCPUs (Intel Xeon).", "r²SCAN single point with force-theorem magnetic anisotropy, continued from the converged state, 2 runs (10 atoms, 324 k-points, spin-polarised): 12 min (2,592-point k-mesh for the non-self-consistent bands) and 23 min (8,748-point k-mesh for the non-self-consistent bands) on 4 vCPUs (Intel Xeon).", "Together these used 2.4 vCPU-hours."]}}